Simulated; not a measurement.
{"formula": "Ba2PtAuN", "space_group": "P4/mmm", "property": "optical response and colour of a metal", "method": {"name": "r²SCAN+rVV10", "program": "dft", "known_error": "In our tests on 21 metals, its reflectance near 633 nm missed the measured one by 4 percentage points in the median, but by 19 to 28 in copper, TiN and AuAl₂, and in an earlier test by 38 in VN."}, "notes": ["The spectrum is that of independent particles, without local fields or spin–orbit coupling. The free electrons' damping isn't calculated, but taken as 0.1 eV. The transitions between bands are smeared by 0.1 eV, and their lifetimes, which would smooth peaks and dips, are left out.", "r²SCAN+rVV10 puts the filled d bands of Au too high, so any transitions from them begin too low, in a true metal by some tenths of an eV.", "The lowest plasmon is taken as the first energy at which ε₁ rises through zero with an ε₂ under 2, or under 5 if that zero is sharp. The strongest peak of energy loss can lie far higher. Over 8 eV ε₁ often grazes zero, so the plasmon can be many eV wide, and another zero could have counted. Its energy hasn't been tested against measurement."], "structure": {"cell": {"a": 5.709, "c": 3.825}, "sites": [["Ba", "2e", 0, 0.5, 0.5], ["Pt", "1a", 0, 0, 0], ["Au", "1c", 0.5, 0.5, 0], ["N", "1b", 0, 0, 0.5]], "relaxed_in": "r²SCAN+rVV10", "starting_structure": "a calculated one from the Alexandria database"}, "values": {"unscreened_plasma_energy_of_free_electrons_eV": 4.06, "least_unscreened_plasma_energy_over_polarisations_eV": 3.55, "polarisation_of_plasmon_and_onset": "along c", "lowest_plasmon_eV": 10.36, "interband_onset_eV": null, "reflectance_percent": {"450 nm": 29, "550 nm": 35, "633 nm": 42, "650 nm": 43}, "permittivity_at_633_nm": {"ε1": -3.3, "ε2": 5.2}, "dip_in_reflectance": {"wavelength_nm": 420, "reflectance_percent": 22}, "interband_ε2": {"0.5 eV": 26, "0.75 eV": 24, "1 eV": 17, "1.25 eV": 12, "1.5 eV": 9.2, "2 eV": 4.8, "3 eV": 3.2, "5 eV": 5.6}, "plasmonic_quality_−ε1/ε2_at_633_nm": 0.64, "colour_CIELAB": {"L*": 67, "a*": 1, "b*": 11, "C*": 11}, "sunlight_absorbed_by_an_opaque_piece_percent": 52, "daylight_through_a_10_nm_film_percent": 61, "width_of_hyperbolic_range_eV": 0.41, "absorption_of_a_small_sphere_in_water_um2_per_um3": {"400 to 700 nm": 25, "700 to 1350 nm": 13}, "mean_interband_ε2_from_800_to_2500_nm": 17}, "ground_state": {"method": "r²SCAN+rVV10", "program": "dft", "energy_above_hull_meV_per_atom": 19, "magnetic_order": "none"}, "notes_on_the_results": {"notes": ["A reflectance is a flat surface's at normal incidence, and the colour is that of its mirror reflection in daylight. They and ε are means over polarisations. The film is free-standing, and the sunlight is AM1.5G. The sphere is far smaller than the wavelength, and a value for a range is a mean over photon energy. The dip is the lowest clear local minimum from 390 to 750 nm, and its place is only rough.", "The crystal is so anisotropic that the film is calculated from the whole tensor of ε, and not from its mean. The film's value is the daylight that passes through flat grains which are much wider than the wavelength, averaged over all their orientations, for unpolarised light that falls face on. A single crystal 10 nm thick would pass 56 to 72%, depending on its orientation. A film whose grains are far smaller than its thickness would pass 60%, by Bruggeman's effective medium. We haven't tested either model of the grains against a measured film, and grains of a size between them can give a value outside both.", "The free electrons' plasma energy is 4.06 eV (3.6 across c and 4.9 along c). The plasmon is given for light polarised along c, where the crystal conducts best. That polarisation's ε₁ first rises through zero at 2.91 eV, but with an ε₂ of 2.8 that is too damped to count as a plasmon. With such a loss a zero counts only if its width is under a fifth of its energy, and this one's width is 0.59 eV. The lowest zero that is sharp, or has little loss, is the plasmon at 10.36 eV.", "Up to 8 eV, the mean ε₂ of the transitions between bands has local peaks of 8.7 at 3.7 eV and 4.5 at 7.0 eV. For light polarised along c, the ε₂ of the transitions between bands is already over 1 at 0.3 eV, the lowest energy that is looked at, so no onset is given. A clear window, in which it stays under 1 just above the plasmon, is looked for only where the plasmon lies under 5 eV.", "At 633 nm, by axis, ε is 1.1 + 4.3i across c and −12 + 7.1i along c. Depending on the polarisation, it reflects 24% across c and 77% along c, a contrast of 53 points.", "Between 0.5 and 5 eV, a small sphere of it in water absorbs with its most prominent peak at 2.67 eV, where its cross-section for each volume is 51 μm² per μm³ and ε is −3.3 + 2.1i for the polarisation that absorbs most. The sphere's plasmon needs ε₁ near −3.5 and a small ε₂.", "From 2.35 eV to 2.76 eV the crystal is hyperbolic: ε₁ is negative for one polarisation and positive for another, and in both larger in size than ε₂. The loss matters least at 2.59 eV, where ε is 4.1 + 2.2i across c and −4.3 + 2.4i along c. Its lower end is set by the positive ε₁, and just beyond it ε is 2.7 + 2.7i across c. Its upper end is set by the negative ε₁, and just beyond it ε is −1.9 + 2.0i along c."]}, "run_times": {"this_property": ["r²SCAN+rVV10 single point with independent-particle optics (5 atoms, 504 k-points, 252-point k-mesh for the optics, 84 bands, k·p interpolation between the k-points): 55 s on 4 vCPUs (AMD EPYC)."]}}